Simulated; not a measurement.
{"formula": "Mn2TaGa", "space_group": "P4/mmm", "property": "Bader charges", "method": {"name": "r²SCAN, with Bader's analysis of the density", "program": "our DFT code", "known_error": "In our tests on over 100 crystals, our DFT code's and VASP's mean charges of an element differed by 0.01 e in the median, and by about 0.3 e at most, in perchlorates, where our DFT code's match a calculation with all the electrons."}, "notes": ["A Bader charge is not an oxidation state: in a salt it's usually smaller, and in an alloy it also counts how the atoms share the space.", "Our own script averages the atoms' charges, and gives any maximum of the density on a bond between two like atoms of a non-metal or metalloid to those atoms.", "Electrons between the atoms, as in an electride, count as an atom's unless the density has a maximum there.", "The values leave out spin–orbit coupling.", "The remaining notes are on the crystal's structure and ground state.", "The magnetic orders were compared without spin–orbit coupling, which is strong on Ta, and can change which is lowest.", "r²SCAN can give a metal moments that are too large, or that the real one lacks, and can choose the wrong order.", "r²SCAN's large moments on Mn made several metals' volumes over 5% too large in our tests."], "values": {"mean_charges_e": {"Mn": -0.07, "Ta": 0.58, "Ga": -0.45}, "mean_basin_volumes_Å3": {"Mn": 13.5, "Ta": 16.0, "Ga": 16.0}}, "structure": {"cell": {"a": 3.244, "c": 5.596}, "sites": [["Mn", "2g", 0, 0, 0.2541], ["Ta", "1c", 0.5, 0.5, 0], ["Ga", "1d", 0.5, 0.5, 0.5]], "relaxed_in": "r²SCAN", "starting_structure": "a calculated one from the Alexandria database"}, "ground_state": {"method": "r²SCAN", "program": "our DFT code", "energy_above_hull_meV_per_atom": 62, "magnetic_order": "antiferromagnetic"}, "run_times": {"this_property": ["Our DFT code, r²SCAN single point with Bader charges (8 atoms, 726 k-points, spin-polarised): 36 s on 4 vCPUs (Intel Xeon)."]}}